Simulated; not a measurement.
{"formula": "Cu3CoCr8Se16", "space_group": "P-4m2", "property": "Bader charges", "method": {"name": "r²SCAN, with Bader's analysis of the density", "program": "our DFT code", "known_error": "In our tests on over 100 crystals, our DFT code's and VASP's mean charges of an element differed by 0.01 e in the median, and by about 0.3 e at most, in perchlorates, where our DFT code's match a calculation with all the electrons."}, "notes": ["Sites are numbered by element in the order of the structure's list, and are given only where an element's atoms differ by 0.05 e or more.", "A Bader charge is not an oxidation state: in a salt it's usually smaller, and in an alloy it also counts how the atoms share the space.", "Our own script averages the atoms' charges, and gives any maximum of the density on a bond between two like atoms of a non-metal or metalloid to those atoms.", "Electrons between the atoms, as in an electride, count as an atom's unless the density has a maximum there.", "The remaining notes are on the crystal's structure and ground state.", "Without a U, r²SCAN can turn an insulating sulfide or selenide with moments into a metal, as r²SCAN did GaV₄S₈ in our tests, though most such metals had no gap in HSE06 either.", "r²SCAN can give a metal moments that are too large, or that the real one lacks, and can choose the wrong order."], "caution": "The crystal's structure or ground state is in some doubt; see the notes after the results.", "structure": {"cell": {"a": 7.352, "c": 10.375}, "sites": [["Cu", "1a", 0, 0, 0], ["Cu", "2g", 0, 0.5, 0.2496], ["Co", "1c", 0.5, 0.5, 0.5], ["Cr", "4j", 0.2477, 0, 0.3746], ["Cr", "4k", 0.2499, 0.5, 0.8765], ["Se", "4j", 0.2346, 0, 0.6185], ["Se", "4j", 0.2645, 0, 0.1314], ["Se", "4k", 0.2354, 0.5, 0.6321], ["Se", "4k", 0.2643, 0.5, 0.1179]], "relaxed_in": "r²SCAN", "starting_structure": "a calculated one from the Materials Project"}, "values": {"mean_charges_e": {"Cu": 0.5, "Co": 0.81, "Cr": 1.24, "Se": -0.77}, "charges_of_unlike_sites_e": {"Se1": -0.76, "Se2": -0.75, "Se3": -0.81, "Se4": -0.75}, "mean_basin_volumes_Å3": {"Cu": 14.9, "Co": 14.2, "Cr": 10.6, "Se": 26.1}}, "ground_state": {"method": "r²SCAN", "program": "our DFT code", "energy_above_hull_meV_per_atom": 2, "magnetic_order": "ferrimagnetic", "kind_of_order_is_decided_in_this_method": false}, "notes_on_the_results": {"notes": ["The remaining notes are on the crystal's structure and ground state.", "The magnetic order is undecided, since the lowest states are too close to rank with confidence."]}, "run_times": {"this_property": ["Our DFT code, r²SCAN single point with Bader charges (28 atoms, 150 k-points, spin-polarised): 7.0 min on 16 vCPUs (Intel Xeon)."]}}